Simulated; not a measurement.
{"formula": "Mn2(CO3)3", "space_group": "P1", "property": "magnetic ground state among collinear orders", "method": {"name": "r²SCAN+U (U = 1.7 eV on Mn)", "program": "dft", "known_error": "On oxides and halides with a U in our tests, it told rightly whether a magnet has a net moment or is an antiferromagnet in 158 of 184, missed measured ordered moments by 0.3 μB on average, and gave an order to 10 of 11 that really have none. Its competing phases and elements may have used any of our builds. Put on one zero, their energies agreed within 0.13 meV per atom in nine of ten, but about one magnetic run in fifty ended in another state."}, "notes": ["The moments are spins alone, and a site's is that within a sphere whose radius is about 0.4 of its atom's shortest bond.", "A label such as Mn2 counts that element's sites, in the structure's order.", "In our tests on oxides, the gap in r²SCAN with a U missed measured ones by 0.5 eV on average, and was about as often too wide as too narrow.", "With a U, an order of the d orbitals can distort a crystal far more than it really does."], "caution": "Some of these results are doubtful; see the notes after them.", "structure": {"cell": {"a": 7.534, "b": 7.553, "c": 7.564, "alpha": 107.56, "beta": 105.67, "gamma": 106.67}, "sites": [["Mn", "1a", 0, 0, 0], ["Mn", "1a", 0.0684, 0.396, 0.5444], ["Mn", "1a", 0.5449, 0.3415, 0.163], ["Mn", "1a", 0.6816, 0.8798, 0.4801], ["C", "1a", 0.1334, 0.2578, 0.7953], ["C", "1a", 0.298, 0.4582, 0.3884], ["C", "1a", 0.3885, 0.9768, 0.2215], ["C", "1a", 0.6379, 0.076, 0.8639], ["C", "1a", 0.7498, 0.7156, 0.1154], ["C", "1a", 0.8982, 0.6379, 0.5894], ["O", "1a", 0.0173, 0.6058, 0.7199], ["O", "1a", 0.1676, 0.1951, 0.9367], ["O", "1a", 0.1759, 0.2732, 0.3383], ["O", "1a", 0.209, 0.9147, 0.1002], ["O", "1a", 0.2595, 0.5928, 0.5041], ["O", "1a", 0.2725, 0.3939, 0.7926], ["O", "1a", 0.4396, 0.8521, 0.2831], ["O", "1a", 0.446, 0.5093, 0.3385], ["O", "1a", 0.5116, 0.1347, 0.9195], ["O", "1a", 0.5232, 0.158, 0.2868], ["O", "1a", 0.579, 0.969, 0.6769], ["O", "1a", 0.6395, 0.5311, 0.058], ["O", "1a", 0.8028, 0.8563, 0.2901], ["O", "1a", 0.8116, 0.7626, 0.9878], ["O", "1a", 0.813, 0.1263, 0.9959], ["O", "1a", 0.8307, 0.5146, 0.4055], ["O", "1a", 0.858, 0.7957, 0.6506], ["O", "1a", 0.9553, 0.1873, 0.6486]], "relaxed_in": "r²SCAN+U (U = 1.7 eV on Mn)", "starting_structure": "a calculated one from the Materials Project"}, "values": {"magnetic_order": "ferrimagnetic", "kind_of_order_is_decided_in_this_method": false, "net_moment_μB_per_formula_unit": 4.0, "magnetisation_T": 0.26, "site_moments_μB": {"Mn2": 3.42, "Mn1": 3.39, "Mn4": 3.38, "Mn3": -3.35, "O5": -0.05, "O6": 0.04, "O10": 0.03}, "list_of_orders_from_another_structure_or_filling": [{"order": "parallel spins", "energy_meV_per_magnetic_atom": 0}, {"order": "the ground state's order (spins opposed in 2/3 of the Mn–Mn pairs at 3.71 Å and 1/3 at 3.95 Å)", "energy_meV_per_magnetic_atom": 1.2}, {"order": "spins opposed in 1/3 of the Mn–Mn pairs at 3.71 Å and 2/3 at 3.95 Å", "energy_meV_per_magnetic_atom": 3.1}, {"order": "spins opposed in all of the Mn–Mn pairs at 3.71 Å and 1/3 at 3.95 Å", "energy_meV_per_magnetic_atom": 4.5}]}, "ground_state": {"method": "r²SCAN+U", "program": "dft", "energy_above_hull_meV_per_atom": 70}, "notes_on_the_results": {"notes": ["The lowest orders lie so close that the rougher and the final runs rank them differently, so the kind of order isn't decided.", "By their coarse meshes of k-points, the list's energies can be several meV off.", "The runs in the list of orders had another structure, spin state or filling of the orbitals than the ground state, so their energies don't measure the coupling of its spins.", "The crystal's relaxation began in space group R3 with 28 atoms in the primitive cell, and didn't keep that symmetry.", "Spins are parallel out to 3.68 Å, and opposed in all of the Mn3–Mn4 pairs at 3.70 Å and in all of the Mn1–Mn3 pairs at 3.78 Å.", "This is the lowest state found from 12 collinear starts. The list's distances and energies, per Mn, are from rougher runs with fewer k-points, on the structure to which parallel spins first relaxed. With the two compared states relaxed and with the full k-points, this state lies 1.4 meV per Mn below parallel spins. The list leaves out further states, from +5.5 up. In the list, the state at 0 is a metal.", "Parallel spins gain 52 meV per Mn by a distortion that changes the crystal's symmetry, to which an opposed order led, and the comparison allows for that.", "The electrons with a U may settle in several states, and this is the lowest that a search found in this cell. The orbitals with a U have less symmetry than the starting structure, and the atoms were free to follow."]}}